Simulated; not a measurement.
{"formula": "TiNb2AuN", "space_group": "P4/mmm", "property": "plasma frequency and Fermi velocity", "method": {"name": "r²SCAN", "program": "The DFT code and BoltzTraP2 26.3.1", "known_error": "In our tests on 28 metals, its plasma frequencies missed the measured ones by 13% in the median and were mostly too high, most of all in the magnets Fe and FeSn, at 1.7 and 2.6 times the measured."}, "notes": ["BoltzTraP2 interpolated the bands from 336 irreducible k-points. The sums over the Fermi surface are at 300 K, without spin–orbit coupling. The plasma frequency is Drude's, unscreened. All electrons are taken to have one mean free path λ, which isn't calculated. Correlations that make electrons heavier are left out.", "These are the figures of the magnetic order that is given, and can change much with that order."], "caution": "The crystal's structure or ground state is in some doubt; see the notes after the results.", "structure": {"cell": {"a": 4.232, "c": 4.148}, "sites": [["Ti", "1a", 0, 0, 0], ["Nb", "2e", 0, 0.5, 0.5], ["Au", "1c", 0.5, 0.5, 0], ["N", "1b", 0, 0, 0.5]], "relaxed_in": "r²SCAN", "starting_structure": "a calculated one from the Alexandria database"}, "values": {"plasma_frequency_eV": 2.83, "rms_fermi_velocity_1e5_m_per_s": 3.1, "resistivity_times_mean_free_path_1e-16_ohm_m2": 20.5, "lowest_plasma_frequency_eV": 2.65, "highest_plasma_frequency_eV": 2.92, "resistivity_times_mean_free_path_along_best_axis_1e-16_ohm_m2": 19.7, "resistivity_times_mean_free_path_along_worst_axis_1e-16_ohm_m2": 22.2}, "ground_state": {"method": "r²SCAN", "program": "dft", "energy_above_hull_meV_per_atom": 105, "magnetic_order": "antiferromagnetic"}, "notes_on_the_results": {"notes": ["The plasma frequency is 2.92 eV in the ab plane and 2.65 along c, with a root mean square of 2.83. On their own k-mesh, these sums have 0.47 states per eV and atom at the Fermi level.", "The resistivity times λ is 19.7 × 10⁻¹⁶ Ω m² in the ab plane and 22.2 along c, with a harmonic mean of 20.5.", "The remaining notes are on the crystal's structure and ground state.", "Only some starts reach its moments, and DFT often gives such a metal moments that the real one lacks, so this one's may not be real."]}, "run_times": {"this_property": ["r²SCAN single point with band energies, 5 runs (10 atoms, 576 k-points, spin-polarised): from 17 s (bands at 150 k-points) to 27 s (bands at 320 k-points) on 16 vCPUs (Intel Xeon), summing to 1.8 min.", "BoltzTraP2, band interpolation and Boltzmann transport, 3 runs (10 atoms): from 8 s (16 bands, 64 irreducible k-points) to 11 s (20 bands, 336 irreducible k-points) on 4 vCPUs (AMD EPYC), summing to 28 s.", "Together these used 31 vCPU-minutes."]}}